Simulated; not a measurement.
{"formula": "NbSe2", "space_group": "P6_3/mmc", "property": "phonon spectrum", "method": {"name": "harmonic phonons by finite displacements in r²SCAN+rVV10", "program": "Our DFT code for the forces and phonopy 4.13 for the interpolation, with our own scripts for the force constants and sums", "known_error": "In our tests of r²SCAN, 11 of 136 crystals with a measured structure had an imaginary mode, and in 7 crystals whose lowest mode was at 20i to 73i cm⁻¹, VASP's lay within 9 cm⁻¹ of it."}, "notes": ["The force constants are from frozen waves at 8 distinct wavevectors, on a superlattice that is at least 6 Å across. One 10.5 Å across wasn't run, since it might have passed our limits on one calculation's memory, time or number of runs.", "The k-mesh stands for a supercell 37 Å across, and not the 48 or more that we aim at in a metal, to keep within our limits on one calculation's memory and time.", "In its magnetic state the force constants repeat in a cell 2 times the primitive one, in which modes are counted.", "The electrons are smeared by 0.15 eV, which weakens any anomaly that comes from the Fermi surface.", "The modes are counted in a larger cell than the crystal's primitive one, and each wave holds several of the crystal's own. So Γ, the zone's boundary and a wave that doubles the cell are here the larger cell's, and no frequency counts as the crystal's value at one of those.", "The k-points can move a metal's low modes far: in our tests a denser mesh raised one by half in one metal, and made a large imaginary one real in another.", "The spectrum is that of this magnetic state, and weak moments that the real metal lacks could hide an instability.", "A negative frequency is an imaginary one.", "Wavevectors q are in the reciprocal axes of the conventional cell.", "The remaining notes are on the crystal's structure and ground state.", "r²SCAN+rVV10 can give a metal moments that are too large, or that the real one lacks, and can choose the wrong order."], "caution": "Some of these results are doubtful; see the notes after them.", "structure": {"cell": {"a": 3.481, "c": 25.187}, "sites": [["Nb", "2a", 0, 0, 0], ["Nb", "2b", 0, 0, 0.25], ["Se", "4f", "1/3", "2/3", 0.0655], ["Se", "4f", "1/3", "2/3", 0.6842]], "relaxed_in": "r²SCAN+rVV10", "starting_structure": "a calculated one from the Materials Project"}, "values": {"has_imaginary_modes": true, "most_imaginary_frequency_cm-1": -83, "most_imaginary_at": "q = (1/4, 0, 1/2), in the larger cell", "highest_frequency_cm-1": 310, "dispersion_in_the_larger_cell_cm-1": {"(ζ, 0, 0)": {"ζ = 0": [0, 0, 0, 19, 19, 19, 19, 27, 28, 32, 33, 47, 102, 104, 105, 106, 109, 112, 114, 115, 115, 116, 129, 129, 132, 132, 135, 136, 136, 137, 137, 137, 150, 150, 150, 150, 153, 153, 161, 162, 162, 163, 183, 183, 190, 191, 197, 198, 208, 208, 208, 208, 214, 214, 215, 218, 227, 228, 242, 243, 243, 243, 248, 248, 256, 256, 259, 259, 298, 302, 308, 310], "ζ = 1/4*": [37, 38, 62, 64, 65, 68, 75, 76, 87, 88, 100, 101, 101, 101, 103, 104, 106, 106, 114, 116, 116, 117, 125, 125, 140, 140, 148, 148, 149, 149, 160, 160, 163, 163, 166, 166, 169, 169, 171, 172, 178, 178, 181, 182, 183, 183, 193, 193, 198, 198, 199, 199, 218, 218, 224, 224, 225, 226, 233, 234, 235, 235, 239, 239, 256, 257, 260, 260, 268, 272, 273, 276], "ζ = 1/2": [102, 102, 104, 104, 105, 105, 105, 105, 110, 110, 112, 112, 113, 113, 115, 115, 116, 116, 127, 127, 128, 128, 128, 128, 155, 155, 155, 155, 161, 161, 162, 162, 162, 162, 163, 163, 183, 183, 184, 184, 190, 190, 191, 191, 197, 197, 200, 200, 208, 208, 208, 208, 208, 208, 209, 209, 218, 218, 223, 223, 241, 241, 243, 243, 256, 256, 256, 256, 260, 260, 261, 261]}, "(ζ, ζ, 0)": {"ζ = 0": [0, 0, 0, 19, 19, 19, 19, 27, 28, 32, 33, 47, 102, 104, 105, 106, 109, 112, 114, 115, 115, 116, 129, 129, 132, 132, 135, 136, 136, 137, 137, 137, 150, 150, 150, 150, 153, 153, 161, 162, 162, 163, 183, 183, 190, 191, 197, 198, 208, 208, 208, 208, 214, 214, 215, 218, 227, 228, 242, 243, 243, 243, 248, 248, 256, 256, 259, 259, 298, 302, 308, 310], "ζ = 1/8*": [-66, -66, 27, 28, 52, 53, 53, 55, 62, 62, 68, 68, 79, 80, 81, 82, 83, 84, 90, 91, 97, 97, 110, 110, 135, 135, 145, 145, 147, 148, 149, 149, 155, 155, 157, 158, 159, 160, 164, 165, 172, 172, 179, 180, 182, 182, 185, 185, 187, 187, 197, 197, 217, 218, 221, 221, 225, 225, 229, 229, 247, 247, 254, 254, 255, 256, 258, 259, 275, 279, 281, 283], "ζ = 1/3*": [-27, -26, 72, 72, 73, 74, 78, 79, 92, 92, 103, 103, 110, 110, 110, 110, 116, 116, 125, 125, 128, 128, 138, 138, 144, 145, 156, 156, 160, 160, 170, 171, 173, 173, 175, 176, 176, 177, 178, 179, 181, 181, 183, 184, 185, 186, 191, 192, 198, 198, 206, 206, 220, 220, 220, 220, 224, 224, 225, 225, 227, 227, 240, 240, 258, 259, 261, 262, 263, 264, 264, 265], "ζ = 1/2": [102, 102, 104, 104, 105, 105, 105, 105, 110, 110, 112, 112, 113, 113, 115, 115, 116, 116, 127, 127, 128, 128, 128, 128, 155, 155, 155, 155, 161, 161, 162, 162, 162, 162, 163, 163, 183, 183, 184, 184, 190, 190, 191, 191, 197, 197, 200, 200, 208, 208, 208, 208, 208, 208, 209, 209, 218, 218, 223, 223, 241, 241, 243, 243, 256, 256, 256, 256, 260, 260, 261, 261]}, "(0, 0, ζ)": {"ζ = 0": [0, 0, 0, 19, 19, 19, 19, 27, 28, 32, 33, 47, 102, 104, 105, 106, 109, 112, 114, 115, 115, 116, 129, 129, 132, 132, 135, 136, 136, 137, 137, 137, 150, 150, 150, 150, 153, 153, 161, 162, 162, 163, 183, 183, 190, 191, 197, 198, 208, 208, 208, 208, 214, 214, 215, 218, 227, 228, 242, 243, 243, 243, 248, 248, 256, 256, 259, 259, 298, 302, 308, 310], "ζ = 1/4*": [5, 5, 9, 15, 15, 23, 23, 25, 27, 27, 38, 46, 102, 104, 105, 105, 110, 111, 114, 115, 115, 116, 129, 129, 132, 132, 135, 135, 136, 137, 137, 137, 150, 150, 150, 150, 153, 153, 161, 162, 162, 163, 183, 183, 190, 191, 198, 198, 208, 208, 208, 208, 214, 214, 216, 217, 227, 228, 242, 243, 243, 243, 248, 248, 256, 256, 259, 259, 299, 301, 309, 310], "ζ = 1/2": [10, 10, 10, 10, 17, 17, 25, 25, 25, 25, 43, 43, 103, 103, 105, 105, 110, 110, 115, 115, 116, 116, 129, 129, 132, 132, 135, 135, 137, 137, 137, 137, 150, 150, 150, 150, 153, 153, 161, 161, 162, 162, 183, 183, 190, 190, 198, 198, 208, 208, 208, 208, 214, 214, 216, 216, 228, 228, 243, 243, 243, 243, 248, 248, 256, 256, 259, 259, 300, 300, 309, 309]}}, "density_of_states": {"bin_width_cm-1": 20, "percent_of_modes": [1, 2, 3, 4, 7, 12, 6, 10, 10, 13, 7, 9, 9, 4, 1, 0], "percent_imaginary": 1.2}, "mean_frequency_cm-1": null, "zero_point_energy_meV_per_atom": null, "vibrational_entropy_J_per_K_mol_atoms": null, "isochoric_heat_capacity_J_per_K_mol_atoms": null}, "ground_state": {"method": "r²SCAN+rVV10", "program": "our DFT code", "energy_above_hull_meV_per_atom": 21, "magnetic_order": "antiferromagnetic"}, "notes_on_the_results": {"notes": ["The imaginary modes weren't calculated again with more k-points, although too few can make one where the bands are steep.", "There are imaginary modes at 4 of the 8 wavevectors that were calculated. The lowest calculated mode is 83i cm⁻¹ at q = (1/4, 0, 1/2). It has 79% of its kinetic energy on Nb and 21% on Se, and moves the atoms mostly perpendicular to c. Nb moves furthest. So in r²SCAN the crystal would distort at 0 K, but that functional can invent such a mode in a magnetic metal. In our test it gave a stable ferromagnet (hcp Co) a mode of about 250i cm⁻¹ in two codes, where PBEsol has a real one at 266 cm⁻¹.", "At Γ the optical modes are at 19, 19, 19, 19, 27, 28, 32, 33, 47, 102, 104, 105, 106, 109, 112, 114, 115, 115, 116, 129 (×2), 132, 132, 135, 136, 136, 137, 137, 137, 150 (×4), 153, 153, 161, 162, 162, 163, 183, 183, 190, 191, 197, 198, 208, 208 (×2), 208, 214, 214, 215, 218, 227, 228, 242, 243, 243, 243, 248, 248, 256, 256, 259 (×2), 298, 302, 308 and 310 cm⁻¹.", "On the zone's boundary, where a wave doubles the cell, the lowest mode at each point is 83i cm⁻¹ at q = (1/4, 0, 0), 83i cm⁻¹ at q = (1/4, 0, 1/2), 17i cm⁻¹ at q = (1/4, 1/4, 0), 16i cm⁻¹ at q = (1/4, 1/4, 1/2), 10 cm⁻¹ at q = (0, 0, 1/2), 102 cm⁻¹ at q = (1/2, 0, 0) and 103 cm⁻¹ at q = (1/2, 0, 1/2).", "The sums over the modes don't count as values, since they need every mode to be real. With every imaginary mode, which is 1.2% of all, taken as a real one of the same size, the sums over the zone give a mean frequency of 164 cm⁻¹, a zero-point energy of 30.6 meV per atom, and at 298 K an entropy of 34.2 and a heat capacity of 23.5 J/(K·mol of atoms).", "The forces are those of its calculated antiferromagnetic order at 0 K.", "The dispersion's lines are in the reciprocal axes of the conventional cell, and run from Γ up to the wave that doubles the cell in which modes are counted, so each point also has the modes that are folded onto it. A point with * is interpolated, which is least sure for the lowest branches, and can make a real mode imaginary. On a superlattice under 10 Å across, a low mode with * can be off by half or more, as one was in our test of HfVGe. The moments make some equivalent directions unlike. Each line is only one of those, and its indices don't say which.", "The remaining notes are on the crystal's structure and ground state.", "The crystal lies 21 meV per atom above another structure of this formula, a measured one (COD 1539310) in space group P6_3/mmc too but with its atoms arranged differently.", "In its magnetic order, a distortion shifts atoms by up to 0.01 Å, which is averaged out in the structure that is given."]}, "run_times": {"this_property": ["Our DFT code, r²SCAN+rVV10 single point, 37 runs (48 atoms, 64 k-points, spin-polarised): 2.4 to 22 min each on 16 vCPUs, summing to 3.0 h.", "Our DFT code, r²SCAN+rVV10 single point, 62 runs (96 atoms, 32 k-points, spin-polarised): 3.4 to 16 min each on 32 vCPUs (AMD EPYC), summing to 7.4 h.", "phonopy, phonon spectrum and thermal properties from given force constants (24 atoms): 2 s on 4 vCPUs (Intel Xeon).", "phonopy, phonon density of states from given force constants (24 atoms): 2 s on 4 vCPUs (Intel Xeon).", "phonopy, phonon dispersion from given force constants (24 atoms): 1 s on 4 vCPUs (Intel Xeon).", "Together these used 284 vCPU-hours."]}}